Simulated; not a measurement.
{"formula": "La2Pd2Ga", "space_group": "C2/m", "property": "relaxed structure and formation energy", "method": {"name": "r²SCAN", "program": "dft", "known_error": "On alloys and other crystals with few anions or none in our tests, it missed measured formation enthalpies by 0.05 eV per atom and volumes by 1.5% on average. Its competing phases and elements may have used any of our builds. Put on one zero, their energies agreed within 0.13 meV per atom in nine of ten, but about one magnetic run in fifty ended in another state."}, "notes": ["A learned potential took the relaxation's first steps, and DFT finished it. No distortion of lower symmetry was looked for, except any that an order of spins or orbitals brings, so the crystal may be unstable against one.", "The hull is built from a list of measured and predicted phases of these elements, in the same method. Most of those were relaxed by a learned potential and then loosely by DFT, which in a few left the potential's cell as it was.", "In our tests the cohesive energies of 22 transition metals missed by 0.4 eV per atom on average, and a compound carries its elements' errors in proportion.", "The states at the Fermi level are averaged over about 0.1 eV.", "A label such as La1 counts that element's sites, in the structure's order.", "The formation energy is relative to double hcp La, fcc Pd (ferromagnetic in r²SCAN, unlike the real metal; the moments lower that metal by about 10 meV per Pd atom) and α-Ga."], "values": {"formation_energy_eV_per_atom": -0.82, "energy_above_hull_meV_per_atom": 52, "cohesive_energy_eV_per_atom": 4.6, "band_gap_eV": 0.0, "states_at_fermi_level_per_eV_per_atom": 0.78, "unenhanced_sommerfeld_coefficient_mJ_per_K2_per_mol_of_atoms": 1.83, "density_g_per_cm3": 7.87, "volume_Å3_per_atom": 23.66, "magnetic_order": "none", "dimensions_of_bonding": 3, "is_polar": false, "nearest_neighbours_Å": {"Pd–Ga": 2.55, "La–Pd": 3.05}, "neighbours": {"La1": "7 Pd (4 at 3.10, 2 at 3.30 and 1 at 3.56 Å), 4 Ga (2 at 3.21, 1 at 3.24 and 1 at 3.38 Å) and 4 La (1 at 3.66, 1 at 3.83 and 2 at 3.93 Å)", "La2": "6 Pd at 3.05 to 3.31 Å, 2 Ga at 3.31 Å and 4 La (1 at 3.72, 1 at 3.83 and 2 at 3.93 Å)", "Pd1": "3 Ga (2 at 2.55 and 1 at 2.76 Å), 1 Pd at 2.92 Å and 6 La at 3.05 to 3.56 Å", "Pd2": "1 Ga at 2.73 Å, 1 Pd at 2.88 Å and 7 La at 3.10 to 3.31 Å", "Ga": "4 Pd (2 at 2.55, 1 at 2.73 and 1 at 2.76 Å) and 6 La at 3.21 to 3.38 Å"}, "shortest_distances_of_other_pairs_Å": {"Ga–Ga": 3.55}, "lowest_mixture_of_other_formulas": [{"formula": "LaPdGa", "space_group": "Pnma", "share_of_atoms": 0.6, "formation_energy_eV_per_atom": -0.89, "structure_is_by_analogy": true}, {"formula": "LaPd", "space_group": "Cmcm", "share_of_atoms": 0.4, "formation_energy_eV_per_atom": -0.844, "structure_is_from": "the Materials Project"}], "energy_above_that_mixture_meV_per_atom": 52}, "structure": {"cell": {"a": 11.423, "b": 4.374, "c": 10.856, "beta": 119.27}, "sites": [["La", "4i", 0.0073, 0, 0.3353], ["La", "4i", 0.1856, 0, 0.1143], ["Pd", "4i", 0.3542, 0, 0.4357], ["Pd", "4i", 0.4784, 0, 0.12], ["Ga", "4i", 0.2769, 0, 0.6405]], "relaxed_in": "r²SCAN", "before_relaxation": {"source": "a calculated one from the Alexandria database", "space_group": "C2/m", "cell": {"a": 11.37, "b": 4.381, "c": 10.897, "beta": 118.37}, "sites": [["La", "4i", 0.0072, 0, 0.3359], ["La", "4i", 0.1858, 0, 0.1131], ["Pd", "4i", 0.3552, 0, 0.4348], ["Pd", "4i", 0.479, 0, 0.1207], ["Ga", "4i", 0.2777, 0, 0.6424]]}}, "notes_on_the_results": {"notes": ["Another structure of this formula, one from Alexandria in space group Immm, lies 27 meV per atom below the crystal. That structure has a formation energy of −0.847 eV per atom and 23.0 Å³ per atom, and is listed with 5 atoms in its primitive cell. On its own mesh of k-points, that structure's gap is zero in r²SCAN.", "No lower state came from starting with parallel or opposed spins."]}, "run_times": {"relaxation_and_ground_state": ["The learned potential PET-MAD, first guess at the structure, which DFT may not use (10 atoms): 14 s on 4 vCPUs (Intel Xeon).", "r²SCAN single point, 3 runs (10 atoms): from 26 s (162 k-points, light settings) to 96 s (48 k-points, spin-polarised) on 4 vCPUs (Intel Xeon), summing to 2.5 min.", "r²SCAN single point, 9 runs: from 14 s (10 atoms, 162 k-points, spin-polarised, light settings) to 97 s (20 atoms, 80 k-points, spin-polarised, light settings) on 16 vCPUs (Intel Xeon), summing to 6.0 min.", "r²SCAN relaxation (10 atoms, 196 k-points, 7 steps): 31 s on 16 vCPUs (Intel Xeon).", "r²SCAN single point with band energies (10 atoms, 225 k-points, bands at 276 k-points): 40 s on 16 vCPUs (Intel Xeon).", "Together these used 2.1 vCPU-hours."]}}